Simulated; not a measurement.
{"formula": "HfTi2NiPd3As4", "space_group": "Pm", "property": "Bader charges", "method": {"name": "r²SCAN, with Bader's analysis of the density", "program": "our DFT code", "known_error": "In our tests on over 100 crystals, our DFT code's and VASP's mean charges of an element differed by 0.01 e in the median, and by about 0.3 e at most, in perchlorates, where our DFT code's match a calculation with all the electrons."}, "notes": ["Sites are numbered by element in the order of the structure's list, and are given only where an element's atoms differ by 0.05 e or more.", "A Bader charge is not an oxidation state: in a salt it's usually smaller, and in an alloy it also counts how the atoms share the space.", "Our own script averages the atoms' charges, and gives any maximum of the density on a bond between two like atoms of a non-metal or metalloid to those atoms.", "Electrons between the atoms, as in an electride, count as an atom's unless the density has a maximum there.", "The values leave out spin–orbit coupling."], "structure": {"cell": {"a": 6.361, "b": 3.822, "c": 7.507, "beta": 90.16}, "sites": [["Hf", "1a", 0, 0, 0], ["Ti", "1b", 0.0845, 0.5, 0.3809], ["Ti", "1b", 0.5792, 0.5, 0.5011], ["Ni", "1a", 0.9131, 0, 0.6325], ["Pd", "1a", 0.399, 0, 0.2499], ["Pd", "1b", 0.1741, 0.5, 0.7475], ["Pd", "1b", 0.6958, 0.5, 0.1177], ["As", "1a", 0.3059, 0, 0.5689], ["As", "1a", 0.8041, 0, 0.3346], ["As", "1b", 0.29, 0.5, 0.0659], ["As", "1b", 0.7694, 0.5, 0.7909]], "relaxed_in": "r²SCAN", "starting_structure": "a calculated one from the Open Quantum Materials Database"}, "values": {"mean_charges_e": {"Hf": 1.79, "Ti": 1.45, "Ni": -0.13, "Pd": -0.46, "As": -0.79}, "charges_of_unlike_sites_e": {"As1": -0.75, "As2": -1.06, "As3": -0.73, "As4": -0.63}, "mean_basin_volumes_Å3": {"Hf": 13.4, "Ti": 10.5, "Ni": 12.6, "Pd": 18.0, "As": 20.4}}, "ground_state": {"method": "r²SCAN", "program": "our DFT code", "energy_above_hull_meV_per_atom": 18, "magnetic_order": "none"}, "run_times": {"this_property": ["Our DFT code, r²SCAN single point with Bader charges (11 atoms, 480 k-points): 38 s on 16 vCPUs (AMD EPYC)."]}}